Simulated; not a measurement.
{"formula": "Cs3U2O6(PO4)", "space_group": "C2/c", "property": "Bader charges", "method": {"name": "r²SCAN, with Bader's analysis of the density", "program": "our DFT code", "known_error": "In our tests on over 100 crystals, our DFT code's and VASP's mean charges of an element differed by 0.01 e in the median, and by about 0.3 e at most, in perchlorates, where our DFT code's match a calculation with all the electrons."}, "notes": ["Sites are numbered by element in the order of the structure's list, and are given only where an element's atoms differ by 0.05 e or more.", "A Bader charge is not an oxidation state: in a salt it's usually smaller, and in an alloy it also counts how the atoms share the space.", "Our own script averages the atoms' charges, and gives any maximum of the density on a bond between two like atoms of a non-metal or metalloid to those atoms.", "The values leave out spin–orbit coupling.", "The remaining notes are on the crystal's structure and ground state.", "Where empty 5f levels set the gap, that in r²SCAN can be far narrower than a hybrid functional's, and we haven't tested it against measurement.", "With spin–orbit coupling a gap in r²SCAN is usually too narrow, so it needn't be nearer the real one than the gap without."], "structure": {"cell": {"a": 13.662, "b": 8.174, "c": 12.469, "beta": 114.49}, "sites": [["Cs", "4a", 0, 0, 0], ["Cs", "8f", 0.2027, 0.2117, 0.3179], ["U", "4b", 0, 0.5, 0], ["U", "4c", 0.25, 0.25, 0], ["P", "4e", 0, 0.737, 0.25], ["O", "8f", 0.0422, 0.3683, 0.676], ["O", "8f", 0.0695, 0.3331, 0.4577], ["O", "8f", 0.0936, 0.1546, 0.8334], ["O", "8f", 0.1477, 0.3606, 0.0708], ["O", "8f", 0.2427, 0.057, 0.0735]], "relaxed_in": "r²SCAN", "starting_structure": "a calculated one from the Materials Project"}, "values": {"mean_charges_e": {"Cs": 0.9, "U": 3.02, "P": 3.87, "O": -1.26}, "charges_of_unlike_sites_e": {"O1": -1.52, "O2": -1.05, "O3": -1.54, "O4": -1.17, "O5": -1.03}, "mean_basin_volumes_Å3": {"Cs": 36.9, "U": 14.8, "P": 2.8, "O": 17.1}}, "ground_state": {"method": "r²SCAN", "program": "our DFT code", "energy_above_hull_meV_per_atom": 0, "magnetic_order": "none"}, "run_times": {"this_property": ["Our DFT code, r²SCAN single point with Bader charges (32 atoms, 75 k-points): 59 s on 16 vCPUs (AMD EPYC)."]}}